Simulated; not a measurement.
{"formula": "Sc2Ga", "space_group": "P6_3/mmc", "property": "magnetic moments under pressure", "method": {"name": "r²SCAN, from cells of slightly less and more volume with the shape and atoms relaxed, at 0 K", "program": "dft", "known_error": "In our tests of r²SCAN on three strongly magnetic metals, the net moment's fall with pressure was within 12% of the measured one in two of them, but three times too small in YFe₂, and in 29 crystals whose d ln m/d ln V was 1 or more, another meta-GGA found no magnetic order in half, and typically differed by a factor of two in the rest."}, "caution": "The crystal's structure or ground state is in some doubt; see the notes after the results.", "values": {"log_moment_slope_with_log_volume": 0.26, "hydrostatic_bulk_modulus_GPa": 76.9}, "structure": {"cell": {"a": 4.798, "c": 6.12}, "sites": [["Sc", "2a", 0, 0, 0], ["Sc", "2c", "1/3", "2/3", 0.25], ["Ga", "2d", "1/3", "2/3", 0.75]], "relaxed_in": "r²SCAN", "starting_structure": "a calculated one from the Alexandria database"}, "ground_state": {"method": "r²SCAN", "program": "dft", "energy_above_hull_meV_per_atom": 0, "magnetic_order": "ferromagnetic", "kind_of_order_is_decided_in_this_method": false}, "notes_on_the_results": {"notes": ["With 2% less and more volume (steps of 0.02 in ln V), and the shape and atoms relaxed, in the same magnetic order, the pressure changes by +1.60 and −1.48 GPa, which is a bulk modulus of 76.9 GPa. Each 1% of volume changes a by 0.30% and c by 0.40%.", "The integral of the spin density's size, which is 0.36 μB per atom, changes by −0.51% when squeezed and by +0.54% when stretched, so d ln m/d ln V is 0.26. The net moment changes by −0.001 and +0.001 μB per formula unit.", "The remaining notes are on the crystal's structure and ground state.", "The magnetic order is undecided, since the lowest states are too close to rank with confidence. DFT often gives a metal weak moments that the real one lacks, so this one's may not be real."]}, "run_times": {"this_property": ["r²SCAN relaxation in a fixed cell, 5 runs (6 atoms, 968 k-points, spin-polarised, 1 step): 8 to 11 s each on 16 vCPUs (AMD EPYC), summing to 48 s."]}}